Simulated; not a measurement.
{"formula": "CsLiCu2Cl4", "space_group": "I222", "property": "Bader charges", "method": {"name": "r²SCAN+rVV10, with Bader's analysis of the density", "program": "our DFT code", "known_error": "In our tests on over 100 crystals, our DFT code's and VASP's mean charges of an element differed by 0.01 e in the median, and by about 0.3 e at most, in perchlorates, where our DFT code's match a calculation with all the electrons."}, "notes": ["A Bader charge is not an oxidation state: in a salt it's usually smaller, and in an alloy it also counts how the atoms share the space.", "Our own script averages the atoms' charges, and gives any maximum of the density on a bond between two like atoms of a non-metal or metalloid to those atoms.", "The remaining notes are on the crystal's structure and ground state.", "r²SCAN binds monovalent Cu in halides too weakly against divalent Cu and the metal, by 0.3 to 0.5 eV for each Cu atom in our tests against measurement. So it makes the real CuCl, CuBr and CuI unstable, and halides with less Cu too stable.", "r²SCAN+rVV10 puts Cu's and Ag's filled d levels too high, so such a compound's gap is typically 1 to 2 eV too narrow, and can close."], "structure": {"cell": {"a": 6.262, "b": 7.847, "c": 8.659}, "sites": [["Cs", "2a", 0, 0, 0], ["Li", "2c", 0, 0, 0.5], ["Cu", "4j", 0, 0.5, 0.1482], ["Cl", "8k", 0.2277, 0.1613, 0.3367]], "relaxed_in": "r²SCAN+rVV10", "starting_structure": "a calculated one from the Alexandria database"}, "values": {"mean_charges_e": {"Cs": 0.86, "Li": 0.9, "Cu": 0.54, "Cl": -0.71}, "mean_basin_volumes_Å3": {"Cs": 36.0, "Li": 3.6, "Cu": 18.1, "Cl": 32.4}}, "ground_state": {"method": "r²SCAN+rVV10", "program": "our DFT code", "energy_above_hull_meV_per_atom": 56, "magnetic_order": "none"}, "notes_on_the_results": {"notes": ["The basins leave out 3% of the cell, where the density is under 0.001 electrons per bohr³."]}, "run_times": {"this_property": ["Our DFT code, r²SCAN+rVV10 single point with Bader charges (8 atoms, 192 k-points): 51 s on 4 vCPUs (Intel Xeon)."]}}